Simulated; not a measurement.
{"formula": "LiGaCr4S8", "space_group": "F-43m", "property": "altermagnetism and spin splitting", "method": {"name": "r²SCAN", "program": "dft", "known_error": "Its classing of a given order agreed with a second analysis for all 137 antiferromagnets in our tests, so it is as sure as the calculated order and structure."}, "notes": ["In the calculated order, spins are parallel out to 3.44 Å, and opposed in 2/3 of the Cr–Cr pairs at 3.65 Å. The real crystal's pattern can be another.", "The remaining notes are on the crystal's structure and ground state.", "r²SCAN can choose the wrong magnetic order, or give one to a crystal that really has none."], "caution": "The crystal's structure or ground state is in some doubt; see the notes after the results.", "values": {"is_altermagnet": false, "largest_spin_moment_within_a_sphere_μB": 2.73, "best_other_order_less_best_altermagnet_meV_per_magnetic_atom": -33}, "structure": {"cell": {"a": 10.023}, "sites": [["Li", "4a", 0, 0, 0], ["Ga", "4c", 0.25, 0.25, 0.25], ["Cr", "16e", 0.6287, 0.6287, 0.6287], ["S", "16e", 0.383, 0.383, 0.383], ["S", "16e", 0.8639, 0.8639, 0.8639]], "relaxed_in": "r²SCAN", "starting_structure": "a calculated one from the Materials Project"}, "ground_state": {"method": "r²SCAN", "program": "dft", "energy_above_hull_meV_per_atom": 0, "magnetic_order": "antiferromagnetic"}, "notes_on_the_results": {"notes": ["It isn't an altermagnet, since a translation takes one spin's atoms to the other's, which makes the two spins' bands the same at every k-point. Of the orders that were searched, the best altermagnet lies 33 meV per Cr higher. That compares the best order of each sort on the structure and k-points of the search's rougher runs, and so leaves out what each gains by relaxing.", "The remaining notes are on the crystal's structure and ground state.", "Without a U, the gap in r²SCAN of a compound with moments on an open d shell can be several times too narrow."]}}